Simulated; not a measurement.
{"formula": "ScAsO4", "space_group": "I4_1/amd", "property": "point defect", "of": {"defect": "Sc vacancy"}, "method": {"name": "r²SCAN supercell at one k-point, searched from several starting structures in PBEsol, corrected for its size, and set against HSE06's band edges", "program": "VASP 6.6.1, with our DFT code for the band edges and the permittivity, and pydefect 0.10.1 for the correction", "known_error": "This sort of defect wasn't checked systematically, but donors' levels deeper than 0.1 eV were 0.4 eV from measured ones on average, and anion vacancies' 0.6 eV, and localised holes were up to 0.8 eV too deep; formation energies were 0.5 eV off for Schottky and Frenkel pairs, nearly all in halides, and a like calculation of neutral oxygen vacancies was 0.8 eV off."}, "notes": ["Charges from +3 to −3 were calculated, in a supercell of 72 atoms whose images lie 9.5 Å apart. There, at one mean-value k-point, away from Γ, VASP relaxed 39 defect structures with PBEsol, and then, with r²SCAN, the best at each charge that the defect held. A relaxation stops, often at its first step in the second functional, once it is predicted to gain under 4 meV more in the first or 8 meV in the second, and that gain is counted. One that runs out of steps may have up to 50 meV left. The size correction (after Kumagai and Oba) uses a static permittivity of 11.9 to 14.4 by axis.", "At a charge of −1 or above, the vacancy's holes can bond the anions around it in many ways. So further starting structures brought those anions together, or moved one towards the empty site. The most promising new structures, if any, were also relaxed in r²SCAN, and count where it finds them clearly lower. A still lower one isn't ruled out.", "The remaining notes are on the crystal's structure and ground state.", "The gap in r²SCAN is typically 20 to 30% too narrow, by our tests."], "caution": "Some of these results are doubtful; see the notes after them.", "values": {"host_band_gap_eV": 6.0, "stable_charges": [1, -1, -2, -3], "further_charges_may_be_stable": true, "transition_levels": [{"charges": "+1/-1", "above_valence_band_eV": 1.34, "below_conduction_band_eV": 4.66}, {"charges": "-1/-2", "above_valence_band_eV": null, "below_conduction_band_eV": null}, {"charges": "-2/-3", "above_valence_band_eV": 2.01, "below_conduction_band_eV": 3.99, "kind": "hole localised at the defect"}], "formation_energy_with_fermi_level_at_valence_band_top_eV": {"+1": 5.9, "0": 7.43, "-1": 8.58, "-2": 10.35, "-3": 12.36}, "formation_energy_with_fermi_level_in_mid_gap_eV": 3.36, "growth_for_these_energies": {"favours_the_defect": "most", "chemical_potentials_from_elements_at_0_K_eV": {"Sc": -8.91}, "in_equilibrium_with": ["O₂ gas at 1000 K and 1 bar", "solid AsO₂ from the Materials Project"]}, "opposite_growth": {"chemical_potentials_from_elements_at_0_K_eV": {"Sc": -6.62}, "in_equilibrium_with": ["solid Sc₂O₃ from the Materials Project", "solid Sc₃As₅O₁₂ (structure by analogy)"], "adds_to_formation_energy_eV": 2.29}, "unpaired_electrons": {"+1": 0, "-1": 0, "-2": 1, "-3": 0}, "capture_of_a_carrier": {"charge_before": -2, "captures": "electron", "zero_phonon_line_eV": 3.99, "relaxation_energy_eV": 1.17, "mean_phonon_energy_meV": 64, "huang_rhys_factor": 18.5, "classical_barrier_to_nonradiative_capture_eV": 1.69, "emission_peak_if_radiative_eV": 2.82, "emission_width_at_300_K_eV": 0.7}}, "structure": {"origin_choice": 2, "cell": {"a": 6.725, "c": 6.119}, "sites": [["Sc", "4a", 0, 0.75, 0.125], ["As", "4b", 0, 0.25, 0.375], ["O", "16h", 0, 0.0631, 0.1918]], "relaxed_in": "r²SCAN", "starting_structure": "a calculated one from the Materials Project"}, "ground_state": {"method": "r²SCAN", "program": "our DFT code", "energy_above_hull_meV_per_atom": 0, "magnetic_order": "none"}, "notes_on_the_results": {"notes": ["Aligned by the mean electrostatic potential, HSE06's valence-band top lies 0.81 eV below r²SCAN's, and its conduction-band bottom 0.51 eV above r²SCAN's, whose gap is 4.69 eV with the supercell's settings. Unless it is said below, a deep level stays put while those edges move, so its depth changes by that edge's shift.", "The level (+1/−1) takes more than one electron at once (negative U), and there the charge 0 lies 0.20 eV higher. The level (−1/−2) isn't settled, since if the localised hole comes out too deep, it comes out too near the valence band. The crossing (−1/−3) doesn't depend on that, and lies 1.89 eV above the valence-band top. At the level (−2/−3) the hole is localised on a single O (one with 1 As and 1 Sc neighbours). Its energy is taken from the orbital that it empties, in the distorted cell with that orbital filled, since r²SCAN would spread it out, and moves with the valence-band top from r²SCAN to HSE06.", "At a charge of −3, its 8 nearest O (at first 2.15 to 2.31 Å away) move by up to 0.3 Å outwards. At a charge of −1, its 8 nearest O (at first 2.15 to 2.31 Å away) move by up to 0.3 Å outwards and 0.3 Å inwards, and two O have formed a bond of 1.47 Å. At a charge of +1, one O atom nearby moves 2.0 Å, into the empty site, and then has 2 O at 1.46 Å. At a charge of −2 the defect has the localised hole. 75% of its orbital is on one O. The O's bond to As, of 1.65 Å, lengthens by 0.09 Å, and its bond to Sc, of 2.02 Å, lengthens by 0.21 Å.", "At a charge of −2 the defect can capture an electron from the conduction-band bottom, which frees 3.99 eV. The atoms then move, by 2.1 amu^½ Å in mass-weighted distance, and give 1.17 eV to phonons, so the emission peaks at 2.82 eV. Of that relaxation, 0.33 eV is the correction for the cell's size, mostly for the ions' polarisation beyond it. The motion and its forces are only those within the cell. By the forces that set off that motion, the phonons' mean energy is 64 meV, and so the Huang–Rhys factor is 18. That makes the band 0.64 eV wide at half its height in the cold, and 0.70 eV at 300 K. The two states' parabolas cross 1.7 eV up, which is the classical barrier to capture without light. Any error in HSE06's gap passes into these energies. Stiff modes rule the phonons' mean energy, so the Huang–Rhys factor is a lower bound. The electron is taken from its band's edge, though by this method it first traps itself in this crystal, by 0.73 eV, which would lower the zero-phonon line by as much. In our tests in GaN, this method's emission peaks were 0.15 to 0.9 eV too low.", "These further numbers aren't settled. A state at a charge of +2 isn't counted, since this method can't put a further, loosely held hole on the same footing as the trapped first one. If it is counted, then by r²SCAN's own states, at +3, +2, +1, 0, −1, −2 and −3, without the trapped one, (+2/+1) lies 0.90 eV above the valence-band top.", "With the Fermi level at the valence-band top, As on Sc's site and a distant vacancy of As together cost 5.3 eV less, so there this vacancy may turn into such a pair. By this method a hole also traps itself in the perfect crystal, by 0.54 eV, so no more than the rest of its depth binds it to the defect.", "These numbers aren't settled, and are only for information. Counted from the valence-band top, the runs put the level (−1/−2) at 1.77 eV.", "O₂ is taken as no richer than at 1000 K and 1 bar, and all else is at 0 K. With the Fermi level less than 1.88 eV below the conduction-band bottom its energy is below zero, so it would form until it had pushed the Fermi level back.", "The size correction reaches 2.1 eV, so the energy at a charge of −3 is less sure. The charge −2 is stable by only 0.12 eV, which is within this method's error, so it may not be stable at all. Only the nearest neighbours are listed, so longer bonds may be left out. HSE06 often makes so wide a gap too narrow, by a few tenths of an eV or, in the widest, by over 2 eV, so levels may lie further from one edge or both than is given, and one just inside the true gap may be missed. The edges' error also passes into the formation energies of charged states, and of those with a shallow or localised carrier."]}, "run_times": {"this_property": ["Our DFT code, r²SCAN single point (12 atoms, 4×4×4 k-mesh): 9 s on 4 vCPUs (Intel Xeon Platinum 8488C).", "Our DFT code, HSE06 single point with band energies (12 atoms, 32 k-points, bands at 1 k-point): 15 s on 16 vCPUs (AMD EPYC).", "Our DFT code, r²SCAN single point with band energies (12 atoms, 5×5×5 k-mesh, bands at 4 k-points): 7 s on 4 vCPUs (AMD EPYC).", "Our DFT code, r²SCAN DFPT Γ-point phonons, permittivity and Born charges with their ground state (12 atoms, 4×4×4 k-mesh, further k-points of its own for the field's response): 42 s on 4 vCPUs (Intel Xeon 6975P-C).", "pydefect, finite-size charge corrections, 52 runs: 2 to 3 s each on 4 vCPUs, summing to 2.1 min.", "Its runs, timed or not, include those on the perfect crystal, and any on an element, but not those behind its hull of competing phases."]}}